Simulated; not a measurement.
{"formula": "SrGeS2", "space_group": "Pm", "property": "effective masses", "method": {"name": "r²SCAN without spin–orbit coupling or phonons, as the bare bands' conductivity masses, averaged over each edge's carriers at 300 K", "program": "The DFT code and BoltzTraP2 26.3.1", "known_error": "In our tests against HSE06 with spin–orbit coupling, r²SCAN's mean masses were 8% off for the electrons of 12 semiconductors and 13% off for the holes of nine, which were mostly too light."}, "notes": ["A carrier's mass is the harmonic mean over directions.", "The distance to the next band is the least at one k-point, among the states within 0.1 eV of the edge.", "Coordinates of k are in the reciprocal axes of the conventional cell."], "caution": "Some of these results are doubtful; see the notes after them.", "structure": {"cell": {"a": 4.174, "b": 4.06, "c": 5.79, "beta": 106.62}, "sites": [["Sr", "1a", 0, 0, 0], ["Ge", "1b", 0.369, 0.5, 0.4667], ["S", "1a", 0.7091, 0, 0.4406], ["S", "1b", 0.4555, 0.5, 0.873]], "relaxed_in": "r²SCAN", "starting_structure": "a calculated one from the Alexandria database"}, "values": {"electron_mass_mₑ": 0.46, "electron_masses_by_direction_mₑ": {"at 7° from the normal to the bc plane": 0.28, "along b": 0.44, "at 7° from c": 1.6}, "electron_density_of_states_mass_mₑ": 0.9, "effective_density_of_conduction_states_at_300_K_per_cm3": 2.2e+19, "conduction_bottom_at": "near k = (0.49, 0, −0.4)", "distance_to_the_next_conduction_band_eV": 1.51, "hole_mass_mₑ": 0.59, "hole_masses_by_direction_mₑ": {"at 6° from a": 0.36, "along b": 0.53, "at 6° from the normal to the ab plane": 2.2}, "hole_density_of_states_mass_mₑ": 0.83, "effective_density_of_valence_states_at_300_K_per_cm3": 1.9e+19, "valence_top_at": "zone-boundary point k = (0.5, 0, −0.5)", "distance_to_the_next_valence_band_eV": 1.79}, "ground_state": {"method": "r²SCAN", "program": "dft", "energy_above_hull_meV_per_atom": 68, "magnetic_order": "none"}, "notes_on_the_results": {"notes": ["The conduction band comes within 0.02 eV of its bottom at the zone-boundary point k = (0.5, 0, −0.5) too.", "HSE06 puts a band edge in another valley, so the masses may differ from these.", "The remaining notes are on the crystal's structure and ground state.", "At its size, the gap in r²SCAN is typically 20 to 40% too narrow, by our tests, and can be under half the real one."]}, "run_times": {"this_property": ["r²SCAN single point with band energies, 6 runs (4 atoms, 96 k-points): from 8 s (bands at 252 k-points) to 14 s (bands at 320 k-points) on 4 vCPUs (AMD EPYC), summing to 67 s.", "BoltzTraP2, band interpolation and Boltzmann transport (4 atoms, 2 bands, 650 irreducible k-points): 8 s on 4 vCPUs (AMD EPYC).", "Together these used 5.0 vCPU-minutes."]}}